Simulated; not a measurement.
{"formula": "Tl3AsSe3", "space_group": "R3m", "property": "the elastic constants, and the bulk, shear and Young's moduli", "method": {"name": "small strains, starting from the crystal as relaxed in PBEsol", "program": "our DFT code", "run_in": "PBEsol", "as_run": ["Our DFT code strained the relaxed crystal, in PBEsol."], "in_general": "The cell is strained slightly along each independent direction, its atoms are relaxed, and the elastic constants are read from the stresses, in the ground state's own method and magnetic order. The moduli are Hill's means for a dense polycrystal at 0 K. They say how a perfect crystal gives at first, and nothing of when it yields or breaks. Our DFT code, VASP or ABINIT gives the forces and stresses, and our own scripts fit the constants to them. Outside our DFT code they also relax the atoms, and they correct VASP's stress for its cutoff."}, "notes": ["Our DFT code strained the relaxed crystal, in PBEsol."], "caution": "Some of these results are doubtful; see the notes after them.", "structure": {"cell": {"a": 9.778, "c": 7.058}, "sites": [["Tl", "9b", 0.1283, 0.8717, 0], ["As", "3a", 0, 0, 0.5939], ["Se", "9b", 0.1275, 0.8725, 0.4422]], "relaxed_in": "PBEsol", "starting_structure": "a calculated one from the Materials Project"}, "values": {"bulk_modulus_in_GPa": 24, "shear_modulus_in_GPa": 3, "Young's_modulus_in_GPa": 9}, "notes_on_the_results": {"notes": ["Elastic constants in GPa (atoms relaxed under strains of about 1%, x along a and y in the plane of a and b): C₁₁ = 28.5, C₁₂ = 22.0, C₁₃ = 22.0, C₃₃ = 28.4, C₄₄ = 7.4, C₁₄ = 4.1.", "A polycrystal, by Hill's mean: bulk modulus 24.2 GPa, shear modulus 3.1 GPa, Young's modulus 9.1 GPa, Poisson's ratio 0.44. The crystal is so anisotropic that the mean is only a rough guide, since Reuss's and Voigt's bounds put the shear modulus between 1.4 and 4.9 GPa."]}, "run_times": {"this_calculation": ["Our DFT code, PBEsol relaxation in a fixed cell for the elastic constants, 5 runs (7 atoms, 11×11×11 k-mesh): from 7 s (1 step) to 2.6 min (14 steps) on 16 vCPUs (AMD EPYC), summing to 8.0 min.", "Our DFT code, PBEsol single point for the elastic constants (7 atoms, 11×11×11 k-mesh): 21 s on 4 vCPUs (Intel Xeon).", "Together these used 2.2 vCPU-hours."]}}